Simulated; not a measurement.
{"formula": "La3Ti4O12", "space_group": "Pnma", "property": "magnetic ground state among collinear orders", "method": {"name": "r²SCAN+U (U = 1.4 eV on Ti)", "program": "dft", "known_error": "On oxides and halides with a U in our tests, it told rightly whether a magnet has a net moment or is an antiferromagnet in 158 of 184, missed measured ordered moments by 0.3 μB on average, and gave an order to 10 of 11 that really have none. Its competing phases and elements may have used any of our builds. Put on one zero, their energies agreed within 0.13 meV per atom in nine of ten, but about one magnetic run in fifty ended in another state."}, "notes": ["The moments are spins alone, and a site's is that within a sphere whose radius is about 0.4 of its atom's shortest bond.", "A label such as Ti1 counts that element's sites, in the structure's order."], "caution": "Some of these results are doubtful; see the notes after them.", "structure": {"cell": {"a": 22.127, "b": 7.815, "c": 5.438}, "sites": [["La", "4c", 0.0304, 0.25, 0.0416], ["La", "4c", 0.18, 0.25, 0.5539], ["La", "4c", 0.3033, 0.25, 0.0458], ["Ti", "8d", 0.0651, 0.5126, 0.5441], ["Ti", "8d", 0.1815, 0.5031, 0.045], ["O", "4c", 0.0698, 0.25, 0.4643], ["O", "4c", 0.1939, 0.25, 0.1093], ["O", "4c", 0.3126, 0.25, 0.5021], ["O", "4c", 0.4319, 0.25, 0.1334], ["O", "8d", 0.0103, 0.529, 0.265], ["O", "8d", 0.1137, 0.0537, 0.8422], ["O", "8d", 0.1387, 0.5241, 0.3583], ["O", "8d", 0.2401, 0.027, 0.7679]], "relaxed_in": "r²SCAN+U (U = 1.4 eV on Ti)", "starting_structure": "a guess, made by putting other elements into another crystal's structure, and relaxing or resizing it with learned potentials"}, "values": {"magnetic_order": "ferromagnetic", "kind_of_order_is_decided_in_this_method": false, "net_moment_μB_per_formula_unit": 1.0, "magnetisation_T": 0.05, "site_moments_μB": {"Ti1": 0.1, "Ti2": 0.26}, "list_of_orders": [{"order": "parallel spins", "energy_meV_per_magnetic_atom": 0}, {"order": "spins opposed in none of the Ti2–Ti2 pairs at 3.96 Å, none at 4.07 Å and all at 8.05 Å", "energy_meV_per_magnetic_atom": 0.1}, {"order": "spins opposed in all of the Ti2–Ti2 pairs at 3.96 Å, half at 4.07 Å and half at 8.05 Å", "energy_meV_per_magnetic_atom": 0.2}, {"order": "spins opposed in none of the Ti2–Ti2 pairs at 3.96 Å, half at 4.07 Å and half at 8.05 Å", "energy_meV_per_magnetic_atom": 0.4}]}, "ground_state": {"method": "r²SCAN+U", "program": "dft", "energy_above_hull_meV_per_atom": 11}, "notes_on_the_results": {"notes": ["By their coarse meshes of k-points, the list's energies can be several meV off.", "The magnetic order is undecided, since the lowest states are too close to rank with confidence. One of them has opposed spins and no net moment, and the values are for another. The pairs that O bridges at over 140° are Ti–O–Ti at 3.86 to 4.07 Å (155 to 164°).", "This is the lowest state found from 34 collinear starts. The list's distances and energies, per magnetic atom, are from rougher runs with fewer k-points, on the structure relaxed from parallel spins. With the full k-points, and relaxed only where that promised a gain, the best other state lies 0.4 meV per magnetic atom higher. The gap depends on the order: in r²SCAN+U and on the same k-points, another state, with opposed spins and no net moment, has a gap that is 0.06 eV wider. The list leaves out further states, from +0.7 up. The atoms that count as magnetic here are half of the Ti.", "The electrons with a U may settle in several states, and this is the lowest that a search found in this cell.", "Where a spin is spread over several atoms, as here, the gap in r²SCAN+U was mostly from a tenth to nearly all of HSE06's in our tests."]}}